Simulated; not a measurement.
{"formula": "Y3Mg2Au3Cd", "space_group": "Amm2", "property": "electric field gradients and quadrupole couplings", "method": {"name": "r²SCAN", "program": "dft", "known_error": "These runs use's own PAW data, which differ from the ground state's."}, "notes": ["The gradients are for atoms at rest. Vzz is the tensor's principal value of largest size. A coupling is the size of eQVzz/h, for the isotope's tabulated quadrupole moment Q (Stone, IAEA, INDC(NDS)-0833, 2021). A site's number counts its element's sites in the structure's order.", "Spin–orbit coupling is left out, which can move the gradients at and beside Au. In our tests it moved some heavy elements' by next to nothing, and Bi's in Bi₂Se₃ by over half."], "caution": "Some of these results are doubtful; see the notes after them.", "values": {"sites": {"Y1": {"Vzz_1e21_V_per_m2": -1.87, "asymmetry": 0.35}, "Y2": {"Vzz_1e21_V_per_m2": 2.98, "asymmetry": 0.58}, "Mg": {"Vzz_1e21_V_per_m2": 0.36, "asymmetry": 0.26, "isotope": "25Mg", "quadrupole_coupling_size_MHz": 1.73, "highest_NQR_line_MHz": 0.512}, "Au1": {"Vzz_1e21_V_per_m2": 7.36, "asymmetry": 0.03, "Vzz_axis": "along a", "isotope": "197Au", "quadrupole_coupling_size_MHz": 97.3, "highest_NQR_line_MHz": 48.7}, "Au2": {"Vzz_1e21_V_per_m2": 17.0, "asymmetry": 0.38, "Vzz_axis": "along a", "isotope": "197Au", "quadrupole_coupling_size_MHz": 225, "highest_NQR_line_MHz": 115}, "Cd": {"Vzz_1e21_V_per_m2": 3.14, "asymmetry": 0.2}}}, "structure": {"cell": {"a": 4.043, "b": 13.127, "c": 7.651}, "sites": [["Y", "2a", 0, 0, 0], ["Y", "4d", 0, 0.2005, 0.3742], ["Mg", "4e", 0.5, 0.1236, 0.7064], ["Au", "2a", 0, 0, 0.598], ["Au", "4e", 0.5, 0.1709, 0.0748], ["Cd", "2b", 0.5, 0, 0.3308]], "relaxed_in": "r²SCAN", "starting_structure": "a guess, made by putting other elements into another crystal's structure, and relaxing or resizing it with learned potentials"}, "ground_state": {"method": "r²SCAN", "program": "dft", "energy_above_hull_meV_per_atom": 0, "magnetic_order": "none"}, "notes_on_the_results": {"notes": ["At Au1, a coarser mesh of k-points changes the gradient by 10%.", "By Löwdin's projections in the DFT code, Au1's d orbitals hold 9.73 electrons, and dxy + dx²−y² − (dxz + dyz)/2 − dz² is −0.04, with z along the axis of Vzz; Au2's d orbitals hold 9.62 electrons, and dxy + dx²−y² − (dxz + dyz)/2 − dz² is +0.02, with z along the axis of Vzz. These counts move charge from anions to cations, so they compare only between sites with like neighbours, and to about 0.03 electron. A positive imbalance makes Vzz more positive, but uneven p orbitals, which aren't counted, often outweigh it.", "The gradient at Au1 and Au2 is less sure than the known error says. Those of linear gold(I) were 11 to 38% too small, and those of square-planar gold(III) up to 1.9 mm/s off, most of all where the measured one is near zero.", "At Y1, Y2, Mg and Cd, a coarser mesh of k-points may change the gradient by up to a quarter, or by 0.04 × 10²¹ V/m² where it is small."]}, "run_times": {"this_property": ["r²SCAN single point with electric field gradients (9 atoms, 1,920 k-points): 3.5 min on 4 vCPUs (Intel Xeon).", "r²SCAN single point with electric field gradients on a coarser k-mesh as a check (9 atoms, 960 k-points): 3.0 min on 4 vCPUs (Intel Xeon).", "r²SCAN single point (9 atoms, 480 k-points): 57 s on 4 vCPUs (Intel Xeon).", "Together these used 30 vCPU-minutes."]}}